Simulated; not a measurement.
{"property": "migration barrier, by several methods", "host": "BeO", "host_structure": "wurtzite", "defect": "interstitial F", "charge": 1, "unpaired_electrons": 0, "definition": "The highest point of the lowest path that was found on which the guest can travel without end in at least one direction, counted from the defect's lowest form (a form is a relaxed local minimum), at a fixed charge and spin. As for diffusion in equilibrium, the path needn't pass through that form, though a guest that starts there has to get out of it first. The guest may take a host atom's site while that atom stays beside it (within 3.3 Å for the lowest form, unless the path has a lower one, and about 4.6 Å on the way, or 0.3 Å more in the larger cell). It leaves out the energy to form the defect, and any trapping at others. That path is r²SCAN's, for travel in all three dimensions. A rough first look in r²SCAN tried the charges +1 and −1. This one was taken as the lowest of those over part of the gap. It needn't be the stable one at a given Fermi level.", "in_every_method": "The structures are r²SCAN's, in fixed supercells on the host's r²SCAN lattice, and the other methods' values are at those. A method shares the doubts of those that it builds on. There is no zero-point, thermal or spin–orbit term, and the two functionals have no added dispersion term. The values are for supercells with no spin polarisation, and a state with opposite moments on two parts of the defect can be lower. A charged cell has a uniform background, and no correction, which would nearly cancel in a barrier.", "check_against_measurements": "The only measured barriers of interstitials in oxides were of H, Li and He in TiO₂, SnO₂ and In₂O₃. The methods agreed far better with each other than with those. The search can miss a lower form or path, which no later method would mend, and a measured barrier can include trapping or be along a harder direction.", "methods": [{"method": "r²SCAN", "program": "dft", "how": "Plane-wave PAW DFT, on the host's r²SCAN lattice, with the supercell fixed and all atoms free. Forms were relaxed from many starts and joined by climbing-image elastic bands, in r²SCAN at 420 eV, in 144 sites with one mean-value k-point. The search then went on from its low forms and hops in 432 sites with the Γ point. In all it took 172 relaxations and 141 bands in r²SCAN. r²SCAN's barrier is from single points on the deciding structures, at 520 eV with one mean-value k-point. Those runs were made earlier, and aren't among the times below.", "known_error": "It missed 5 measured barriers in oxides by 0.42 eV on average (at worst 1.16 too low).", "doubts": ["Some of these results are doubtful; see the notes after them."], "barrier_eV": 2.26, "notes_on_the_results": {"doubts": ["At the highest saddle the closed shell isn't the lowest electronic state. With opposite spins free to part, and no net moment, a single point is lower in HSE06, on r²SCAN's structure in the smaller cell, by 0.19 eV. At HSE06's own highest saddle r²SCAN's triplet lay over 2.5 eV up, so that wasn't tried. The barrier as calculated is the closed shell's, and so may be too high, though another hop, which wasn't tested, could limit its fall. That was in the earlier runs, in which HSE06 also relaxed the structures."]}}, {"method": "HSE06", "program": "dft", "how": "r²SCAN's value, plus the change from r²SCAN to HSE06 in self-consistent single points, in 144 sites at 520 eV with one mean-value k-point.", "known_error": "It missed 5 measured barriers in oxides by 0.44 eV on average (at worst 1.17 too low).", "barrier_eV": 2.88}, {"method": "RPA+ on r²SCAN's orbitals", "program": "dft", "how": "r²SCAN's value, plus the change from r²SCAN to exact exchange with random-phase correlation and a local short-range correction, evaluated once on r²SCAN's orbitals. That is for the whole cell of 144 sites at 500 eV, without the cores' correlation, at the one k-point (½, ½, 0).", "known_error": "It missed 5 measured barriers in oxides by 0.47 eV on average (at worst 1.16 too low). Another k-point moved its change by up to 0.24 eV in a test with a small gap, and by 0.03 or less in four others.", "barrier_eV": 2.56, "each_run_with_its_scf": ["19.2 minutes on 32 vCPUs, with 22 GiB", "20.2 minutes on 32 vCPUs, with 22 GiB"]}, {"method": "RPA+ on HSE06's orbitals", "program": "dft", "how": "HSE06's value, plus the change from HSE06 to exact exchange with random-phase correlation and a local short-range correction, evaluated once on HSE06's orbitals. That is for the whole cell of 144 sites at 500 eV, without the cores' correlation, at the one k-point (½, ½, 0).", "known_error": "It missed 5 measured barriers in oxides by 0.47 eV on average (at worst 1.16 too low). Other k-points moved its change by up to 0.05 eV in five hops in Si and Ge.", "barrier_eV": 2.61, "each_run_with_its_scf": ["20.6 minutes on 32 vCPUs, with 28 GiB", "24.4 minutes on 32 vCPUs, with 28 GiB"]}, {"method": "CCSD(T) embedded in RPA+", "program": "dft", "how": "The value in RPA+ on HSE06's orbitals, plus the change when coupled cluster with singles, doubles and perturbative triples replaces it for 46 electrons on and around 1 F, 5 O and 7 Be, in the same cell and at the same k-point. It keeps about 8 to 11 virtual natural orbitals for each occupied one, with an MP2 correction for more. The rest of the crystal stays in RPA+.", "known_error": "It missed 5 measured barriers in oxides by 0.46 eV on average (at worst 1.13 too low). A larger region or more virtual orbitals moved it by up to 0.03 eV in five simple closed-shell hops.", "doubts": ["Some of these results are doubtful; see the notes after them."], "barrier_eV": 2.68, "each_run_with_its_scf_and_rpa": ["43.3 minutes on 32 vCPUs, with 34 GiB", "50.2 minutes on 32 vCPUs, with 34 GiB"], "notes_on_the_results": {"doubts": ["A doubles amplitude reaches 0.20, so one determinant may be a poor start."]}}], "warnings_in_those_runs": {"correlation_precision": "With these settings, the correlated method runs partly below double precision."}, "structures": {"about": "r²SCAN's places in the smaller cell, in Å, of the atoms near the change, at the minimum and then at the saddle, where like atoms are paired by nearness. The saddle needn't lie beside the minimum, so the arrows needn't show a single hop, and an atom's periodic image may be nearer to the guest than the place that is shown. A star marks CCSD(T)'s region.", "unit_cell_ang": [[2.69, 0.0, 0.0], [-1.345, 2.33, 0.0], [0.0, 0.0, 4.37]], "supercell_ang": [[0.0, 9.319, 0.0], [-8.071, -4.66, 0.0], [0.0, 0.0, 13.109]], "atoms": ["F* 0.00 0.00 0.00 → -0.26 -0.66 -1.06", "O* -1.03 0.59 1.85 → -0.26 0.27 0.50", "O* -2.14 1.23 2.43 → -1.62 0.95 2.41", "Be* -0.21 0.12 -1.66 → -0.26 0.69 -1.68", "Be* -1.90 1.09 0.69 → -1.67 0.99 0.79", "Be* -0.01 0.01 2.89 → -0.26 0.16 2.92", "Be* 1.25 0.96 0.74 → 1.16 0.99 0.79", "O* -0.24 -1.43 -2.04 → -0.25 -1.86 -2.22", "Be* -0.21 -1.56 0.74 → -0.26 -1.44 0.80", "Be* -1.60 -2.19 -1.49 → -1.68 -2.32 -1.47", "Be* 1.11 -2.20 -1.50 → 1.17 -2.32 -1.47", "O* 1.23 0.90 2.36 → 1.11 0.95 2.41", "O* -0.17 -1.51 2.36 → -0.25 -1.42 2.40", "O 1.12 -2.23 0.17 → 1.09 -2.21 0.18", "O -1.58 -2.16 0.18 → -1.60 -2.21 0.18", "O 1.11 0.92 -2.04 → 1.16 1.04 -2.06", "O -1.58 0.91 -1.99 → -1.66 1.04 -2.06", "Be -1.69 2.68 2.98 → -1.61 2.50 2.92", "Be -3.16 0.12 2.98 → -2.96 0.15 2.92", "O 2.49 0.14 0.17 → 2.42 0.16 0.18", "O 1.08 2.45 0.18 → 1.11 2.50 0.18", "O -1.63 2.52 0.15 → -1.62 2.50 0.18", "O -3.00 0.15 0.15 → -2.93 0.16 0.18", "O -0.26 0.15 4.49 → -0.26 0.15 4.56", "O -0.29 3.23 2.37 → -0.25 3.25 2.37", "O -2.94 -1.36 2.37 → -2.94 -1.40 2.37", "Be -2.96 0.14 -1.50 → -2.95 0.15 -1.47", "Be 2.46 0.14 -1.50 → 2.44 0.15 -1.47", "Be -0.25 -1.43 -3.69 → -0.25 -1.46 -3.82", "O -2.94 -1.41 -2.01 → -2.91 -1.41 -2.01", "O 2.44 -1.41 -2.01 → 2.40 -1.41 -2.01", "Be 2.45 -1.42 0.71 → 2.43 -1.41 0.72", "Be -0.27 3.24 0.72 → -0.26 3.26 0.73", "Be -2.94 -1.39 0.72 → -2.94 -1.41 0.72", "Be 1.09 2.46 2.91 → 1.10 2.50 2.92", "Be -1.59 -2.17 2.91 → -1.61 -2.19 2.92", "Be 1.09 2.47 -1.49 → 1.15 2.57 -1.47", "O -0.25 0.15 -4.20 → -0.26 0.14 -4.15", "Be -1.62 0.93 5.06 → -1.60 0.93 5.08"]}, "run_times": ["r²SCAN single point, in the DFT code, 2 runs (145 atoms): 10 to 11 s each on 16 vCPUs (AMD EPYC).", "HSE06 single point, in the DFT code, 2 runs (145 atoms): 34 to 47 s each on 16 vCPUs (AMD EPYC).", "RPA+ single point on r²SCAN's orbitals, in the DFT code, 2 runs (145 atoms): 1,155 to 1,215 s each on 32 vCPUs (AMD EPYC).", "RPA+ single point on HSE06's orbitals, in the DFT code, 2 runs (145 atoms): 1,238 to 1,463 s each on 32 vCPUs (AMD EPYC).", "CCSD(T) within RPA+ single point on HSE06's orbitals, in the DFT code, 2 runs (145 atoms): 2,601 to 3,017 s each on 32 vCPUs (AMD EPYC)."]}